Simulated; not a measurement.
{"formula": "Cu2ZnGeSe2S2", "space_group": "Pmn2_1", "property": "spin–orbit splittings at the band edges", "method": {"name": "r²SCAN with spin–orbit coupling", "program": "dft", "known_error": "In our tests on 11 semiconductors with no atom heavier than tellurium, r²SCAN's split-off energies were typically 5% under the measured ones (in Carrier and Wei, arXiv:cond-mat/0403409), while its gaps are usually too narrow, and its spin splittings have had only one test against measurement (Sakano et al., arXiv:1205.3005)."}, "notes": ["The bands, and so the gap, were made self-consistent with spin–orbit coupling, with no atom moved.", "Coordinates of k are in the reciprocal axes of the conventional cell.", "The remaining notes are on the crystal's structure and ground state.", "r²SCAN puts Cu's and Ag's filled d levels too high, so such a compound's gap is typically 0.6 to 1.1 eV too narrow, and can close."], "caution": "Some of these results are doubtful; see the notes after them.", "structure": {"cell": {"a": 7.672, "b": 6.645, "c": 6.308}, "sites": [["Cu", "4b", 0.2489, 0.1895, 0], ["Zn", "2a", 0, 0.354, 0.485], ["Ge", "2a", 0, 0.6616, 0.9888], ["Se", "4b", 0.2479, 0.8385, 0.1195], ["S", "2a", 0, 0.3432, 0.1127], ["S", "2a", 0, 0.6768, 0.6288]], "relaxed_in": "r²SCAN", "starting_structure": "a calculated one from the Materials Project"}, "values": {"r²SCAN_gap_without_the_coupling_eV": 0.62, "r²SCAN_gap_with_the_coupling_eV": 0.62, "valence_top_at": "near k = (0.01, 0, 0)", "conduction_bottom_at": "near k = (0.01, 0, 0)", "valence_spin_splitting_meV": 2, "valence_spin_splitting_coefficient_α_eV_Å": 0.19, "conduction_spin_splitting_meV": 3, "conduction_spin_splitting_coefficient_α_eV_Å": 0.33}, "measured": ["Measured on Cu2ZnGeS2Se2 (alloy, I-4): band gap 1.69 eV (film, external quantum efficiency edge)."], "ground_state": {"method": "r²SCAN", "program": "dft", "energy_above_hull_meV_per_atom": 7, "magnetic_order": "none"}, "notes_on_the_results": {"notes": ["r²SCAN's gap with the coupling, 0.62 eV, is well under HSE06's with spin–orbit coupling, 1.46, which can make the spin splittings many times too large.", "Without the coupling, neither edge is a threefold level that lies clear of the other bands, so no split-off energy is given.", "Spins at the valence edge: the band's two branches lie 1.6 meV apart. The edge lies 0.004 Å⁻¹ from Γ, where time reversal makes them meet, and under 1 meV higher than the band there. Near Γ they part by 2αk, with a linear coefficient α of 0.19 eV Å along [1 0 0] and next to nothing across it. The spins keep mostly to one axis, along [0 1 0]. Their component along it makes up 98% of their squared length, with each direction of k weighted by its splitting squared.", "Spins at the conduction edge: the band's two branches lie 2.9 meV apart. The edge lies 0.004 Å⁻¹ from Γ, where time reversal makes them meet, and under 1 meV lower than the band there. Near Γ they part by 2αk, with a linear coefficient α of 0.33 eV Å along [1 0 0], 0.12 along [0 1 0], and next to nothing at right angles to both. The spins mix Rashba's pattern with Dresselhaus's. Their component along any one axis makes up at most 89% of their squared length, with each direction of k weighted by its splitting squared.", "The remaining notes are on the crystal's structure and ground state.", "Learned potentials relaxed some other structures of this formula and put them higher, and DFT didn't calculate them, so one may still be lower."]}, "run_times": {"this_property": ["r²SCAN+SOC single point with band energies (16 atoms, 48 k-points, with a search for the band edges): 7.7 min on 16 vCPUs (AMD EPYC)."]}}